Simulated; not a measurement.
{"title": "The resistivity that dilute Cl adds to NbSi2", "method": "Plane-wave PAW DFT in our DFT code, at 570 eV with a Fermi–Dirac smearing of 0.1 eV. In a small cell of 72 sites, r²SCAN relaxed each defect from one or more shaken starts with no symmetry, and the lowest end was searched for lower electronic and magnetic states in each functional but LAK, which is run without spin, and only where r²SCAN finds no moment. A moment that gains under 0.01 eV is dropped. That form, and up to two within 0.2 eV of it, were then relaxed with their symmetry held in a large cell of 243 sites at the crystal's own lattice, which chose between them. The resistivity is that of a lone defect in the infinite metal, to all orders in the large cell's self-consistent potential (on 3×3×3 k-points), and is averaged over its equivalent sites and orientations. One at.% is one defect for each 100 of the crystal's atoms. Between the sites, one further start was the lowest form of a wider search of ours, in which learned potentials proposed forms and VASP relaxed them. Its end was ranked in the large cell too, and is taken if it's lower by about 0.02 eV or more. PBEsol, RPBE and LAK take the same structure, scaled to their own volume of the crystal. It's the cold, dilute limit, with no phonons, clusters or Kondo effect, and with no spin–orbit coupling unless that is named.", "our tests": "In our r²SCAN tests on about ten symmetric defects in six good metals, a denser mesh or a smearing of 0.04 eV changed the resistivity by at most 2%, and a cell of half the size by at most 4% (or 5% for one very weak scatterer). On 28 impurities' places, about twice as many fresh starts of the same kinds found nothing lower by more than about 0.01 eV, but other kinds of start often did. The functionals' spread is no bound on the error. Every guest between the sites also had a separate search, which began with it in a host atom's place. That found a lower form for about one in twelve, all in compounds, and their records give that form or tell of it. About half of all the guests between the sites also had a wider search in VASP, which led to a form lower than ours for about 4% of them, so some of the rest probably have one too. Where H, B, C, N, O, F, P, S, Cl or Ar stands for a host atom, it was also searched from farther off that site. That found a lower form or pair at about one site in five, as their records say. Other guests had that search only in a few roomy hosts. About 600 of the searched sites also had a wider search in VASP, which led to a still lower form or pair at about 4% of them, so some of the rest probably have one too.", "lab check": "This method passed its lab check on elemental metals. The main method differed from the measured residual resistivities of 67 solutes and vacancies, in 12 elemental metals, by 30% on average, where our limit for passing is 35%. The 6 vacancies were off by a factor of 1.6 on average (5 too high), and the 12 solutes in cobalt by a factor of 1.6 on average (11 too low). The worst was a magnetic solute, too low by a factor of 4.9 in r²SCAN, but within a quarter in three other functionals. The main method differed from 6 less certain values, among them Ru's only two, by a factor of 2.3 on average. We found no measurement for Rh, Ir or a compound.", "host": {"formula": "NbSi2", "structure": "C40", "space group": "P6_222 (180)", "a, b and c in r²SCAN, Å": [4.793, 4.793, 6.585]}, "defects": [{"defect": "Cl as an extra atom that has pushed Si off its site", "the added resistivity in the dilute limit, in µΩ·cm per at.%, as a mean over directions": {"r²SCAN": 90.4, "PBEsol": 92.7, "RPBE": 91.1, "LAK": 91.0}, "the methods' range, as % of their mean": 3, "that resistivity along each axis, in r²SCAN": {"a": 107.0, "c": 58.0}, "that resistivity from the small cell, in r²SCAN": {"relaxed": 95.2}, "the relaxed defect, in r²SCAN": {"nearest atoms' distances from it, Å (and those of their sites in the perfect crystal)": ["2 Nb at 2.62 (2.66)", "2 Nb at 2.64 (2.67)", "2 Si at 2.78 (2.53)", "2 Si at 2.98 (2.91)", "1 Nb at 3.03 (2.97)", "2 Si at 3.19 (3.08)", "1 Si at 3.24 (0.13)", "1 Si at 3.24 (2.50)"], "largest move of a host atom, Å": 3.36, "its distance from the nearest site, which is Si's, Å": 0.13, "host atoms that moved over 1 Å": ["Si by 3.36 Å, to 1.25 Å from the nearest site, which is Si's", "Si by 1.25 Å, to 1.25 Å from the nearest site, which is its own"], "swelling of the crystal at a fixed number of sites, Å³, from the stress": 19.1, "Bader charge, e": -0.74, "host atoms' median Bader charges, e": {"Nb": 0.9, "Si": -0.45}}, "search": {"starts": 5, "of which ended in this form": 1, "next lowest ends, in r²SCAN": [{"eV higher, in the large cell": 0.32, "nearest atoms": {"Si": 4, "Nb": 2}, "shortest distance, Å": 2.26}, {"eV higher, in the large cell": 0.33, "nearest atoms": {"Si": 4, "Nb": 2}, "shortest distance, Å": 2.23}]}, "doubts": ["Some of these results are doubtful; see the notes after them."], "notes_on_the_results": {"doubts": ["A host atom has moved 3.36 Å from its site, so the method is less reliable for it.", "Its r²SCAN energy of formation is about 0.3 eV lower than in the small cell, and so may not have converged.", "In r²SCAN the pair of the guest and the pushed atom is hardly bound, if at all, as its energy is +0.05 eV against two separate defects, Cl on the Si site and an extra Si atom."]}}, {"defect": "Cl bound to a vacancy on the Nb site", "the added resistivity in the dilute limit, in µΩ·cm per at.%, as a mean over directions": {"r²SCAN": 70.6, "PBEsol": 69.0, "RPBE": 69.8, "LAK": 71.2}, "the methods' range, as % of their mean": 3, "that resistivity along each axis, in r²SCAN": {"a": 87.4, "c": 36.9}, "that resistivity from the small cell, in r²SCAN": {"relaxed": 68.0, "with the host's atoms left on their sites": 60.3}, "the relaxed defect, in r²SCAN": {"nearest atoms' distances from it, Å (and those of their sites in the perfect crystal)": ["1 Si at 2.24 (1.77)", "1 Si at 2.45 (2.30)", "1 Si at 2.55 (2.42)", "1 Nb at 2.57 (2.64)", "1 Si at 2.57 (2.29)"], "largest move of a host atom, Å": 0.49, "distance from the site's middle, Å": 0.99, "swelling of the crystal at a fixed number of sites, Å³, from the stress": 8.3, "Bader charge, e": -0.89, "host atoms' median Bader charges, e": {"Nb": 0.9, "Si": -0.45}}, "search": {"starts": 2, "of which ended in this form": 1, "next lowest ends, in r²SCAN": [{"eV higher, in the small cell": 0.27, "nearest atoms": {"Si": 5, "Nb": 2}, "shortest distance, Å": 2.35}]}}, {"defect": "Cl on the Si site", "the added resistivity in the dilute limit, in µΩ·cm per at.%, as a mean over directions": {"r²SCAN": 37.2, "PBEsol": 38.6, "RPBE": 38.6, "LAK": 38.8}, "the methods' range, as % of their mean": 4, "that resistivity along each axis, in r²SCAN": {"a": 40.0, "c": 31.6}, "that resistivity from the small cell, in r²SCAN": {"relaxed": 37.5, "with the host's atoms left on their sites": 42.8}, "the relaxed defect, in r²SCAN": {"nearest atoms' distances from it, Å (and those of their sites in the perfect crystal)": ["2 Nb at 2.58 (2.63)", "2 Nb at 2.67 (2.71)", "1 Si at 2.77 (2.57)", "2 Si at 2.80 (2.54)", "1 Nb at 2.95 (2.90)", "2 Si at 2.95 (2.87)", "2 Si at 3.15 (3.13)"], "largest move of a host atom, Å": 0.25, "distance from the site's middle, Å": 0.06, "swelling of the crystal at a fixed number of sites, Å³, from the stress": 3.1, "Bader charge, e": -0.77, "host atoms' median Bader charges, e": {"Nb": 0.9, "Si": -0.45}}, "search": {"starts": 2, "of which ended in this form": 2}}], "where it sits": {"about": "Each place's energy over the lowest one's, in eV, with any host atom that it replaces returned to the crystal. Vibrations are left out, and this doesn't say how much dissolves. The energies depend on the host's chemical potentials, and are given at the two outer bounds, where one of its own point defects costs nothing. A compound that forms a second phase first can stop an eV or more short of either. A functional is left out if those defects lack it, or if in it they would form by themselves. A place that is lowest at both bounds is lowest at any composition, and otherwise these don't settle it.", "at the bound that is rich in Nb": {"as an extra atom that has pushed Si off its site": {"r²SCAN": 4.39, "PBEsol": 4.59, "RPBE": 4.33}, "bound to a vacancy on the Nb site": {"r²SCAN": 5.56, "PBEsol": 5.4, "RPBE": 5.04}, "on the Si site": {"r²SCAN": 0.0, "PBEsol": 0.0, "RPBE": 0.0}}, "at the bound that is rich in Si": {"as an extra atom that has pushed Si off its site": {"r²SCAN": 3.37, "PBEsol": 3.56, "RPBE": 3.49}, "bound to a vacancy on the Nb site": {"r²SCAN": 0.0, "PBEsol": 0.0, "RPBE": 0.0}, "on the Si site": {"r²SCAN": 1.25, "PBEsol": 1.15, "RPBE": 1.26}}, "halfway between those": {"as an extra atom that has pushed Si off its site": {"r²SCAN": 3.26, "PBEsol": 3.5, "RPBE": 3.28}, "bound to a vacancy on the Nb site": {"r²SCAN": 2.16, "PBEsol": 2.12, "RPBE": 1.89}, "on the Si site": {"r²SCAN": 0.0, "PBEsol": 0.0, "RPBE": 0.0}}}, "series": ["The resistivity of Cl between the sites in conductors for wiring", "The resistivity of foreign atoms between the sites of NbSi2", "The resistivity of Cl in place of an atom in conductors for wiring", "The resistivity of foreign atoms on the Nb site of NbSi2", "The resistivity of foreign atoms on the Si site of NbSi2"], "structures, in r²SCAN": {"crystal": {"primitive vectors, Å": [[4.7934, 0.0, 0.0], [-2.3967, 4.1512, 0.0], [0.0, 0.0, 6.585]], "atoms, Å": ["Nb -1.1984 2.0756 1.0975", "Nb 1.1984 2.0756 5.4875", "Nb 2.3967 0 3.2925", "Si 2.3967 2.8337 3.2925", "Si -1.2557 3.4925 5.4875", "Si 1.2557 3.4925 1.0975", "Si 0 1.3176 3.2925", "Si 3.6524 0.6588 5.4875", "Si 1.141 0.6588 1.0975"], "supercell, in primitive vectors": [[3, 0, 0], [0, 3, 0], [0, 0, 3]]}, "Cl as an extra atom that has pushed Si off its site": {"place in the crystal, Å": [1.372, 3.56, 1.097], "nearest atoms, from there": ["Cl 0 0 0", "Nb -0.197 -1.469 -2.158", "Nb -1.371 0.563 2.158", "Nb 2.148 -1.536 -0.008", "Nb -0.256 2.628 0.008", "Si 1.172 -0.827 2.377", "Si -0.13 1.428 -2.377", "Si -0.268 -2.97 -0.001", "Si -2.706 1.253 0.001", "Nb -2.628 -1.517 0", "Si 2.052 -0.224 -2.43", "Si 0.832 1.889 2.43", "Si 3.099 0.697 -0.628", "Si 2.153 2.335 0.628", "Si -1.383 -2.25 2.2", "Si -2.64 -0.073 -2.2", "Nb 3.406 0.598 2.148", "Nb 2.221 2.651 -2.148", "Nb 1.022 -3.561 2.207", "Nb -2.572 2.666 -2.207", "Si 2.286 -2.936 -2.197", "Si -1.399 3.447 2.197", "Si -3.789 -0.741 2.197", "Si -2.536 -2.91 -2.197", "Si 0.921 -0.78 -4.485", "Si -0.215 1.188 4.485"]}, "Cl bound to a vacancy on the Nb site": {"place in the crystal, Å": [-1.198, 2.076, 1.097], "nearest atoms, from there": ["Cl -0.106 0.97 0.18", "Si 0.013 -1.281 -2.144", "Si 1.154 -0.752 2.24", "Si 0.06 -2.639 0.015", "Si 2.29 -1.374 -0.013", "Si -0.022 1.291 -2.346", "Si -1.217 0.613 2.336", "Si -2.448 -1.403 -0.002", "Si -2.614 1.45 -0.101", "Si 2.651 1.468 -0.039", "Nb 1.166 2.012 2.15", "Si -0.013 3.212 0.117", "Nb -1.211 -2.074 2.236", "Nb 2.425 0.014 -2.235", "Nb -2.418 -0.006 -2.246", "Si -2.279 2.731 -2.199", "Si 2.35 -2.714 -2.197", "Si 1.184 -3.404 2.204", "Si -1.236 3.371 2.238", "Si 3.587 0.717 2.194", "Si -2.451 -2.718 -2.193", "Si -3.6 -0.768 2.201", "Si 2.438 2.749 -2.218", "Si 1.195 -0.758 -4.4", "Si -0.058 1.407 4.419", "Si 0.05 -1.436 4.425", "Nb -0.007 -4.113 -2.182"]}, "Cl on the Si site": {"place in the crystal, Å": [2.397, 2.834, 3.292], "nearest atoms, from there": ["Cl 0 0.062 0", "Nb -1.173 -0.745 2.146", "Nb 1.173 -0.745 -2.146", "Nb -2.365 1.304 -0.003", "Nb 2.365 1.304 0.003", "Si -1.28 0.744 -2.39", "Si 1.28 0.744 2.39", "Si 0 2.834 0", "Nb 0 -2.883 0", "Si -2.451 -1.582 0.002", "Si 2.451 -1.582 -0.002", "Si -1.148 1.996 2.201", "Si 1.148 1.996 -2.201", "Si 1.26 -2.191 2.202", "Si -1.26 -2.191 -2.202", "Nb -1.213 3.386 -2.2", "Nb 1.213 3.386 2.2", "Nb -3.587 -0.754 -2.202", "Nb 3.587 -0.754 2.202", "Si -3.652 0.662 2.183", "Si 3.652 0.662 -2.183", "Si -1.257 -3.504 2.191", "Si 1.257 -3.504 -2.191", "Si -1.139 0.643 4.382", "Si 1.139 0.643 -4.382", "Nb -1.206 -0.768 -4.416", "Nb 1.206 -0.768 4.416"]}}, "run_times": ["r²SCAN relaxation of the perfect crystal in our DFT code (9 atoms): 15 s on 8 vCPUs (AMD EPYC).", "r²SCAN relaxations from several starts, without symmetry, in our DFT code, 4 runs (72 to 73 atoms): 298 to 1,058 s each on 16 vCPUs (AMD EPYC, Intel Xeon).", "r²SCAN relaxation in our DFT code, in which at least one calculation stopped for want of memory, 5 runs: 340 to 1,605 s each on 16 vCPUs (AMD EPYC, Intel Xeon, Intel Xeon 6975P-C).", "r²SCAN relaxation in our DFT code, 5 runs (243 to 244 atoms): 25 to 36 s each on one H100.", "r²SCAN search for lower electronic states in our DFT code, 3 runs (72 to 73 atoms): 366 to 621 s each on 16 vCPUs (AMD EPYC, AMD EPYC 9755, Intel Xeon).", "PBEsol stresses of the perfect crystal, for its volume, in our DFT code (9 atoms): 25 s on 8 vCPUs (AMD EPYC).", "PBEsol search for lower electronic states in our DFT code, 3 runs (72 to 73 atoms): 166 to 330 s each on 16 vCPUs (AMD EPYC, Intel Xeon 6975P-C, Intel Xeon Platinum 8488C).", "RPBE stresses of the perfect crystal, for its volume, in our DFT code (9 atoms): 24 s on 8 vCPUs (AMD EPYC).", "RPBE search for lower electronic states in our DFT code, 3 runs (72 to 73 atoms): 136 to 345 s each on 16 vCPUs (AMD EPYC, AMD EPYC 9755, Intel Xeon 6975P-C).", "r²SCAN residual resistivity in our DFT code, 8 runs (72 to 244 atoms): 94 to 2,699 s each on 16 vCPUs (AMD EPYC, AMD EPYC 9755, Intel Xeon, Intel Xeon 6975P-C, Intel Xeon Platinum 8488C).", "PBEsol residual resistivity in our DFT code, 3 runs (243 to 244 atoms): 517 to 955 s each on 16 vCPUs (AMD EPYC, Intel Xeon, Intel Xeon 6975P-C).", "RPBE residual resistivity in our DFT code, 3 runs (243 to 244 atoms): 541 to 879 s each on 16 vCPUs (AMD EPYC, Intel Xeon 6975P-C).", "LAK stresses of the perfect crystal, for its volume, in our DFT code (9 atoms): 34 s on 8 vCPUs (AMD EPYC).", "LAK residual resistivity in our DFT code, 2 runs (243 to 244 atoms): 555 to 638 s each on 16 vCPUs (AMD EPYC, Intel Xeon).", "r²SCAN single point on the perfect supercell in our DFT code, 2 runs (72 to 243 atoms): 20 to 67 s each on 16 vCPUs (AMD EPYC).", "PBEsol single point on the perfect supercell in our DFT code (243 atoms): 39 s on 16 vCPUs (AMD EPYC).", "RPBE single point on the perfect supercell in our DFT code (243 atoms): 44 s on 16 vCPUs (AMD EPYC).", "r²SCAN stresses of the perfect crystal, for its volume, in our DFT code (9 atoms): 30 s on 8 vCPUs (AMD EPYC).", "LAK residual resistivity in our DFT code, in which at least one calculation stopped for want of memory: 152 s on 16 vCPUs (Intel Xeon 6975P-C).", "LAK residual resistivity in our DFT code (243 atoms): 43 s on one H100."]}